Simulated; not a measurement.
{"formula": "CaLaPd2P2", "space_group": "P-3m1", "property": "optical response and colour of a metal", "method": {"name": "r²SCAN", "program": "dft", "known_error": "In our tests on 21 metals, its reflectance near 633 nm missed the measured one by 4 percentage points in the median, but by 19 to 28 in copper, TiN and AuAl₂, and in an earlier test by 38 in VN."}, "notes": ["The spectrum is that of independent particles, without local fields or spin–orbit coupling. The free electrons' damping isn't calculated, but taken as 0.1 eV. The transitions between bands are smeared by 0.1 eV, and their lifetimes, which would smooth peaks and dips, are left out.", "A reflectance is a flat surface's at normal incidence, and the colour is that of its mirror reflection in daylight. They and ε are means over polarisations. The film is free-standing and has that mean ε, and the sunlight is AM1.5G. The sphere is far smaller than the wavelength, and a value for a range is a mean over photon energy. The dip is the lowest clear local minimum from 390 to 750 nm, and its place is only rough.", "r²SCAN misplaces the f levels of La, so the transitions from or to them are unreliable.", "The lowest plasmon is taken as the first energy at which ε₁ rises through zero with an ε₂ under 2, or under 5 if that zero is sharp. The strongest peak of energy loss can lie far higher. Over 8 eV ε₁ often grazes zero, so the plasmon can be many eV wide, and another zero could have counted. Its energy hasn't been tested against measurement."], "structure": {"cell": {"a": 4.176, "c": 8.125}, "sites": [["Ca", "1a", 0, 0, 0], ["La", "1b", 0, 0, 0.5], ["Pd", "2d", "1/3", "2/3", 0.2403], ["P", "2d", "1/3", "2/3", 0.7488]], "relaxed_in": "r²SCAN", "starting_structure": "a calculated one from the Alexandria database"}, "values": {"unscreened_plasma_energy_of_free_electrons_eV": 3.8, "least_unscreened_plasma_energy_over_polarisations_eV": 0.71, "polarisation_of_plasmon_and_onset": "across c", "lowest_plasmon_eV": 14.06, "interband_onset_eV": null, "reflectance_percent": {"450 nm": 38, "550 nm": 35, "633 nm": 39, "650 nm": 40}, "permittivity_at_633_nm": {"ε1": 3.2, "ε2": 9.8}, "dip_in_reflectance": {"wavelength_nm": 520, "reflectance_percent": 33}, "interband_ε2": {"0.5 eV": 19, "0.75 eV": 14, "1 eV": 12, "1.25 eV": 7.9, "1.5 eV": 12, "2 eV": 9.5, "3 eV": 8.5, "5 eV": 7.2}, "colour_CIELAB": {"L*": 66, "a*": 5, "b*": -1, "C*": 5}, "sunlight_absorbed_by_an_opaque_piece_percent": 54, "daylight_through_a_10_nm_film_percent": 44, "width_of_hyperbolic_range_eV": 0.91, "absorption_of_a_small_sphere_in_water_um2_per_um3": {"400 to 700 nm": 17, "700 to 1350 nm": 9.0}, "mean_interband_ε2_from_800_to_2500_nm": 13}, "ground_state": {"method": "r²SCAN", "program": "dft", "energy_above_hull_meV_per_atom": 0, "magnetic_order": "none"}, "notes_on_the_results": {"notes": ["The free electrons' plasma energy is 3.80 eV (4.6 across c and 0.7 along c). The plasmon is given for light polarised across c, where the crystal conducts best. That polarisation's ε₁ first rises through zero at 1.41 eV, but with an ε₂ of 8.6 that is too damped to count as a plasmon. The lowest zero that is sharp, or has little loss, is the plasmon at 14.06 eV.", "Up to 8 eV, the mean ε₂ of the transitions between bands has local peaks of 20 at 0.6 eV and 12 at 1.6 eV. For light polarised across c, the ε₂ of the transitions between bands is already over 1 at 0.3 eV, the lowest energy that is looked at, so no onset is given. A clear window, in which it stays under 1 just above the plasmon, is looked for only where the plasmon lies under 5 eV.", "At 633 nm, depending on the polarisation, it reflects 40% across c and 37% along c, a contrast of 4 points by the unrounded values.", "Between 0.5 and 5 eV, a small sphere of it in water absorbs with its most prominent peak at 1.30 eV, where its cross-section for each volume is 13 μm² per μm³ and ε is −3.5 + 7.5i for the polarisation that absorbs most. By 5 eV that cross-section has risen further, to 55. The sphere's plasmon needs ε₁ near −3.5 and a small ε₂.", "From 0.3 eV, the lowest energy that is looked at, to 1.21 eV the crystal is hyperbolic: ε₁ is negative for one polarisation and positive for another, and in both larger in size than ε₂. The loss matters least at 0.32 eV, where ε is −163 + 75i across c and 9.8 + 3.8i along c. Its upper end is set by the negative ε₁, and just beyond it ε is −7.4 + 7.7i across c."]}, "run_times": {"this_property": ["r²SCAN single point with independent-particle optics (6 atoms, 576 k-points, 63 empty bands, k·p interpolation between the k-points): 8.0 min on 4 vCPUs (AMD EPYC)."]}}